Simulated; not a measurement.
{"property": "core-level binding energies and their shifts (XPS)", "surface": "Ru(0001), with a quarter layer of O in hcp hollows (2×2)", "species": "SiH3(NSi2H6) (trisilylamine), adsorbed whole. 2 of its H are each bonded to 1 Ru of the surface.", "structure_from": "r²SCAN+rVV10 in our DFT code relaxed it, after a search with a learned potential. It's the lowest structure found in which the adsorbate stays whole, but the search also met a lower product of a reaction. In that functional it lies at -1.47 eV from the clean slab and the free adsorbate.", "series": ["Core levels after adsorption of the monoaminosilanes on Ru(0001), with a quarter layer of O in hcp hollows (2×2), changing the amino group", "Core levels after adsorption of SiH3(NSi2H6) on metals with adsorbed O, changing the metal, with its usual cover of O", "Core levels after adsorption of SiH3(NSi2H6) on the metals, nitrides and oxides that meet in selective deposition, changing the surface", "Core levels after adsorption of SiH3(NSi2H6) on Ru(0001), changing how the surface is ended"], "slab": "The slab was cut from the bulk crystal, with 4 atomic layers. The lowest 2 are held at the bulk's places. Here its cell has 64 Ru, 4 O, 3 Si, 9 H and N in all, on 1.01 nm², which makes 0.99 of the added species per nm².", "definition": "A binding energy is the energy that takes one electron out of that atom's core shell, with the other electrons relaxed and the nuclei held, as in the main line of an X-ray photoelectron spectrum (XPS). It counts from the Fermi level. For a shift from a gas, the clean face's work function is added. A shift is this line less the other, so that a positive one is a higher binding energy. Its initial-state part is the change in the depth of the shell's Kohn–Sham level without a hole, and its final-state part is the rest, which is negative where the hole is better screened. Satellites, multiplets and vibrations are left out.", "method": "Plane-wave PAW DFT in VASP 6.6.1, in r²SCAN, RPBE and PBEsol, all on that one structure, with a cutoff of 450 eV, real-space projectors, Gaussian smearing of 0.15 eV, a shifted 3×3 mesh, and the Coulomb kernel cut off across the vacuum. The PAW files are Ru, O, Si_GW, H and N_GW. Each energy is the difference of two self-consistent total energies, with and without the hole (ΔSCF). The hole is spherical and has no spin, and the rest of the core is frozen. The runs have no spin. The electron goes to the Fermi level. Our own classical correction, for a charge and its mirror image with the calculated dipole, takes out the repulsion of the hole's periodic images. Charges are Bader's, from critic2, and count the hole's own. They're only a rough guide to a shift, since a hole makes its atom's basin swell, and the border between two atoms of one element moves easily. So a species' gain of Bader electrons overstates what the hole draws from the slab, most of all where its atom is bonded to the surface. A bond here is a distance within about 0.4 Å of the sum of two covalent radii.", "scale": "The calculation gives only differences, so each functional is made to match one measured line of each element, which no shift depends on: Si 2p3/2 at 107.1 eV in SiH4 gas (our estimate from the 107.3 eV that Ozaki et al., 2016 give for Si 2p, which we take for the doublet's centre); N 1s at 405.52 eV in NH3 gas (as given by Jana and Herbert, 2023); Ru 3d5/2 at 280 eV from the Fermi level in ruthenium (as given by the X-Ray Data Booklet).", "known_errors": "Our lab check was on faces of metals, clean and with atoms or small molecules. r²SCAN missed 19 measured shifts of the substrate's own top atoms by 0.07 eV on average, or 20% of their mean size (RPBE by 0.06 eV and PBEsol by 0.06 eV), and by 0.1 at most, and had the right sign in 15 of the 15 of 0.2 eV or more. It missed 34 binding energies by 0.20 eV on average, or 0.05% (RPBE by 0.26 eV and PBEsol by 0.27 eV), and by 0.7 at most. In a change of those from one species or surface to another it missed by 0.29 eV, or 23% of the changes' mean size. That met our own marks. It had no case like this one, with such a species on this sort of substrate, so these values' errors may be larger. On the molecules by which we chose the PAW files, r²SCAN's shifts differed on average from those of all-electron PySCF, whose whole core relaxes, by 0.18 eV for Si (7%; 6 molecules; 0.11 eV in the final-state part alone), 0.04 eV for N (1%; 8 molecules; 0.02 eV in the final-state part alone) and 0.34 eV for Ru (5%; 3 molecules; 0.07 eV in the final-state part alone). In tests on Al, Cu or Ru, a line moved by 0.02 eV on average and 0.07 at most with the holes twice as far apart, at the same coverage (6 holes, in PBEsol); by 0.01 eV on average and 0.02 at most with a finer k-mesh (6 holes, in PBEsol); by 0.04 eV on average and 0.14 at most with a cutoff of 600 eV and exact projectors (6 holes, in r²SCAN). At the top of a tall species the holes' distance moved one by 0.11 eV. No thicker slab of a metal was tested. No shift of a surface species from a free molecule was checked against measurements, and such a one also has the error of the face's vacuum level. The lines are for this coverage, and include the field of the species in the other cells. In three PBEsol tests outside metals, a quarter of the coverage moved a line by 0.14 to 0.37 eV, or 14 to 27% of the species' change to the vacuum level. A line also depends on its structure: bonds 0.02 Å shorter moved one molecule's Hf 4f by 0.22 eV.", "substrate": {"about": "Its own lines are of a hole in a supercell of 96 atoms of the bulk crystal, at the slab's calculated lattice. The scales' crystals have lattices of their own, so even a pure metal's line can differ a little from the one that sets its scale.", "binding_energy_eV": {"Ru 3d5/2": {"r²SCAN": 279.99, "RPBE": 280.0, "PBEsol": 279.99}}, "clean_face's_work_function_eV": {"r²SCAN": 5.21, "RPBE": 5.02, "PBEsol": 5.3}, "work_function_with_the_species_in_r²SCAN_eV": 4.52}, "lines": [{"line": "Si 2p3/2", "atom": "Si1", "which_is": "Si in SiH3(NSi2H6), bonded to 3 H and N", "atoms_like_it_with_itself": 1, "bond_lengths_ang": {"H": [1.48, 1.48, 1.48], "N": [1.76]}, "height_over_the_clean_face's_outermost_heavy_atom_ang": 2.7, "binding_energy_eV": {"r²SCAN": 101.13, "RPBE": 101.14, "PBEsol": 101.01}, "shifts": [{"from": "free SiH3(NSi2H6)'s Si bonded to 3 H and N", "eV": {"r²SCAN": -0.81, "RPBE": -0.92, "PBEsol": -0.8}, "initial-state_part_in_r²SCAN_eV": 0.91, "final-state_part_in_r²SCAN_eV": -1.72}], "in_r²SCAN": {"bader_charge_without_and_with_the_hole_e": [2.73, 2.02], "species'_gain_of_bader_electrons_with_the_hole": 0.49, "correction_for_the_hole's_images_already_included_eV": -0.13}}, {"line": "Si 2p3/2", "atom": "Si2", "which_is": "Si in SiH3(NSi2H6), bonded to 3 H and N", "atoms_like_it_with_itself": 2, "bond_lengths_ang": {"H": [1.47, 1.49, 1.59], "N": [1.73]}, "height_over_the_clean_face's_outermost_heavy_atom_ang": 1.8, "binding_energy_eV": {"r²SCAN": 100.94, "RPBE": 100.91, "PBEsol": 100.84}, "shifts": [{"from": "free SiH3(NSi2H6)'s Si bonded to 3 H and N", "eV": {"r²SCAN": -1.0, "RPBE": -1.15, "PBEsol": -0.96}, "initial-state_part_in_r²SCAN_eV": 1.55, "final-state_part_in_r²SCAN_eV": -2.55}], "in_r²SCAN": {"bader_charge_without_and_with_the_hole_e": [2.68, 1.82], "species'_gain_of_bader_electrons_with_the_hole": 0.62, "correction_for_the_hole's_images_already_included_eV": -0.03}}, {"line": "N 1s", "atom": "N3", "which_is": "N in SiH3(NSi2H6), bonded to 3 Si", "atoms_like_it_with_itself": 1, "bond_lengths_ang": {"Si": [1.73, 1.73, 1.76]}, "height_over_the_clean_face's_outermost_heavy_atom_ang": 2.1, "binding_energy_eV": {"r²SCAN": 397.72, "RPBE": 397.73, "PBEsol": 397.82}, "shifts": [{"from": "free SiH3(NSi2H6)'s N bonded to 3 Si", "eV": {"r²SCAN": -0.93, "RPBE": -1.05, "PBEsol": -0.89}, "initial-state_part_in_r²SCAN_eV": 1.24, "final-state_part_in_r²SCAN_eV": -2.17}], "in_r²SCAN": {"bader_charge_without_and_with_the_hole_e": [-2.28, -1.74], "species'_gain_of_bader_electrons_with_the_hole": 0.53, "correction_for_the_hole's_images_already_included_eV": -0.07}}, {"line": "Ru 3d5/2", "atom": "Ru4", "which_is": "surface Ru bonded to H and 9 Ru", "atoms_like_it_with_itself": 2, "bond_lengths_ang": {"H": [1.83], "Ru": "2.59 to 2.73"}, "height_over_the_clean_face's_outermost_heavy_atom_ang": -1.2, "binding_energy_eV": {"r²SCAN": 279.6, "RPBE": 279.63, "PBEsol": 279.65}, "shifts": [{"from": "the substrate's own line", "eV": {"r²SCAN": -0.39, "RPBE": -0.37, "PBEsol": -0.34}, "initial-state_part_in_r²SCAN_eV": -0.38, "final-state_part_in_r²SCAN_eV": -0.01}], "in_r²SCAN": {"bader_charge_without_and_with_the_hole_e": [0.01, -0.27], "correction_for_the_hole's_images_already_included_eV": 0.0}}], "agreement_of_the_functionals": {"shifts_whose_sign_they_agree_on": 4, "shifts_whose_sign_they_disagree_on": 0, "their_mean_span": "0.13 eV, or 17% of the shifts' mean size"}, "clean_face's_top_atoms'_binding_energies_in_r²SCAN_eV": ["Ru bonded to O and 9 Ru, 1.1 Å deep: 280.10", "Ru bonded to 9 Ru, 1.2 Å deep: 279.49", "Ru bonded to 12 Ru, 3.2 Å deep: 280.20"], "structure": {"about": "In Å, with z along the outward normal. The atoms with lines are numbered, and the rest of the species and the slab's nearest atoms follow.", "cell_ang": [[10.788, 0.0, 0.0], [-5.394, 9.343, 0.0], [0.0, 0.0, 22.0]], "atoms": ["Si1 0.00 0.00 0.00", "Si2 2.79 0.19 -0.96", "N3 1.43 -0.83 -0.61", "Ru4 2.89 1.40 -3.90", "Si 1.24 -2.51 -0.95", "H 2.54 -3.18 -1.09", "H 0.20 -2.89 -2.09", "H 0.44 -3.08 0.16", "H -1.21 -0.72 -0.46", "H 0.03 -0.02 1.48", "H 0.01 1.41 -0.46", "H 2.60 1.28 -2.09", "H 2.88 1.17 0.16", "H 4.02 -0.60 -1.09", "Ru 0.23 -3.21 -3.90", "O 5.64 -0.12 -2.75", "O 8.32 4.52 -2.75", "Ru 2.91 -0.15 -5.97", "Ru 4.27 2.23 -5.95", "Ru 1.54 2.23 -5.97", "O 0.16 -0.09 -2.81", "Ru 1.64 -0.95 -3.90", "Ru 0.19 1.54 -3.91", "Ru 4.19 -0.96 -3.88", "Ru 5.61 1.53 -3.88", "Ru 4.33 3.73 -3.86", "Ru 1.48 3.74 -3.88", "Ru 2.93 -3.15 -3.88", "Ru -1.24 -0.94 -3.91", "Ru -2.50 -3.15 -3.88", "O 2.90 4.55 -2.73", "Ru 6.88 3.72 -3.88"]}, "run_times": ["the ground state of a slab in VASP, in PBEsol and then RPBE and then r²SCAN (81 atoms): 1,172 s on 16 vCPUs (Intel Xeon).", "a core hole of a slab in VASP, in PBEsol and then RPBE and then r²SCAN, 4 runs (81 atoms): 1,429 to 1,821 s each on 16 vCPUs (AMD EPYC, Intel Xeon)."]}